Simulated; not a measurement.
{"formula": "Na3Sr3SbAs2", "space_group": "P-62m", "property": "band gap", "method": {"name": "HSE06, without phonons or spin–orbit coupling, but for the values that name the coupling", "program": "dft", "known_error": "In our tests on 150 semiconductors to which it gave 1 to 4 eV, HSE06 missed the measured gap by 0.3 eV on average, and was up to about 1 eV too narrow in ionic ones."}, "notes": ["The change that spin–orbit coupling makes to the gap is from HSE06 made self-consistent with it.", "In our tests on 16 gaps under 4 eV, HSE06 with the coupling was 0.2 eV narrower than measured on average, and it can be 1 eV narrower in an ionic crystal."], "structure": {"cell": {"a": 7.908, "c": 4.672}, "sites": [["Na", "3f", 0.2503, 0, 0], ["Sr", "3g", 0.5712, 0, 0.5], ["Sb", "1b", 0, 0, 0.5], ["As", "2c", "1/3", "2/3", 0]], "relaxed_in": "r²SCAN+rVV10", "starting_structure": "a calculated one from the Open Quantum Materials Database"}, "values": {"band_gap_eV": 1.45, "gap_type": "direct", "valence_top_at": "Γ", "conduction_bottom_at": "Γ", "least_direct_gap_eV": 1.45, "band_gap_with_spin_orbit_eV": 1.36, "least_direct_gap_with_spin_orbit_eV": 1.36}, "ground_state": {"method": "r²SCAN+rVV10", "program": "dft", "energy_above_hull_meV_per_atom": 10, "band_gap_eV": 1.32, "band_gap_with_spin_orbit_eV": 1.25, "magnetic_order": "none"}, "run_times": {"this_property": ["HSE06 single point with band energies (9 atoms, 96 k-points, bands at 1 k-point): 73 s on 16 vCPUs (Intel Xeon).", "HSE06 single point (9 atoms, 36 k-points): 20 s on 16 vCPUs (Intel Xeon).", "HSE06+SOC single point (9 atoms, 36 k-points): 2.5 min on 16 vCPUs (Intel Xeon).", "Together these used 64 vCPU-minutes."]}}